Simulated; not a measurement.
{"formula": "Cs2LiAlBi2", "space_group": "Ibam", "property": "orbital make-up of the electronic states", "method": {"name": "r²SCAN+rVV10, with Löwdin's projections of the states", "program": "our DFT code", "known_error": "In our tests on 61 crystals, our DFT code and VASP agreed within 0.05 eV on a centre and 1 point on a share nine times in ten, but another choice of orbitals often changes a share by 10 to 60% of itself, and typically moves a centre by 0.1 eV, or by 0.3 for an early metal's d and 0.7 for a metal's p."}, "notes": ["Our DFT code projects the states on free atoms' orbitals, made orthogonal by Löwdin's method, and our own script averages over energy, so counts and shares are approximate.", "A shell's centre is the mean energy of the middle 80% of its filled states, over all its element's atoms, and its marks are the means around their 10% and 90% points. Its count includes its share of the bonds, so a formally empty shell has one too.", "Energies are from the valence-band top, and states are counted down to −17 eV. A shell may have gaps between its marks, so its centre is a mean and needn't be a level. Weight in a distant band can pull a mark far out, and the centre too.", "The shares of the highest filled and the lowest empty state are means over any states that are degenerate with them. Those within 0.3 eV can differ, since a flatter band nearby can outweigh that state.", "The empty d shell of Cs isn't projected on, so the other atoms' shares take in part of that weight.", "These states are calculated without spin–orbit coupling, which would split Bi 6p and Cs 5p.", "The remaining notes are on the crystal's structure and ground state.", "Without spin–orbit coupling, the gap in r²SCAN+rVV10 of a compound of Pb, Bi or Po can be far wider than the real one, as it is in PbTe and Bi₂Te₃.", "With spin–orbit coupling a gap in r²SCAN+rVV10 is usually too narrow, so it needn't be nearer the real one than the gap without."], "caution": "Some of these results are doubtful; see the notes after them.", "structure": {"cell": {"a": 7.089, "b": 17.36, "c": 7.034}, "sites": [["Cs", "8j", 0.2318, 0.1724, 0], ["Li", "4a", 0, 0, 0.25], ["Al", "4b", 0.5, 0, 0.25], ["Bi", "8j", 0.2265, 0.4128, 0]], "relaxed_in": "r²SCAN+rVV10", "starting_structure": "a calculated one from the Alexandria database"}, "values": {"filled_shells": {"Cs 5p": {"electrons_per_atom": 5.9, "centre_eV": -9.67, "lower_mark_eV": -10.2, "upper_mark_eV": -9.4}, "Al 3p": {"electrons_per_atom": 1.9, "centre_eV": null, "lower_mark_eV": null, "upper_mark_eV": -1.2}, "Bi 6s": {"electrons_per_atom": 1.7, "centre_eV": -10.23, "lower_mark_eV": -11.1, "upper_mark_eV": -7.2}, "Bi 6p": {"electrons_per_atom": 4.2, "centre_eV": -1.49, "lower_mark_eV": -3.9, "upper_mark_eV": -0.3}}, "shares_within_0.3_eV_of_the_valence_band_top_percent": {"Bi 6p": 91, "Al 3p": 1, "the rest": 8}, "shares_within_0.3_eV_of_the_conduction_band_bottom_percent": {"Bi 6p": 21, "Al 3p": 3, "Bi 6s": 2, "the rest": 74}, "shares_of_the_highest_filled_state_percent": {"Bi 6p": 94, "the rest": 6}, "shares_of_the_lowest_empty_state_percent": {"Bi 6p": 15, "the rest": 85}}, "ground_state": {"method": "r²SCAN+rVV10", "program": "our DFT code", "energy_above_hull_meV_per_atom": 0, "magnetic_order": "none"}, "notes_on_the_results": {"notes": ["Part of Al 3p lies far down, among the s bands, which pull its lower mark down to −10.6 eV, and can pull its centre too, which comes out at −3.66 eV, so neither is given as a value.", "The highest energy at which Cs 5p holds most of the states is −9.25 eV, and the next band begins 4.60 eV above that.", "The rest of the states lies in shells that aren't named, such as most elements' outer s, or in no orbital, as between the atoms. At the conduction-band bottom it is so large that the named shells are a poor description. Most metals' empty p shells aren't projected on, so their neighbours' counts and shares take in part of that weight."]}, "run_times": {"this_property": ["Our DFT code, r²SCAN+rVV10 single point with density of states (12 atoms, 4×4×4 k-mesh, 9×9×9 k-mesh for the density of states): 46 s on 16 vCPUs (Intel Xeon)."]}}